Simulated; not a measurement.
{"formula": "Nb3Ge", "space_group": "Pm-3n", "property": "a calculation that gave no result", "of": "the elastic constants, and the bulk, shear and Young's moduli, in a hybrid", "method": {"name": "small strains in a hybrid, starting from the crystal as relaxed in r²SCAN0", "program": "dft", "in_general": "The crystal is strained slightly along each independent direction, in the hybrid that relaxed it and its own magnetic order. Each cell's atoms are relaxed on a coarse k-mesh, and r²SCAN's change of stress on a fine one corrects for that, except in a magnetic or correlated insulator, or where a strain nearly closes r²SCAN's gap. The moduli are Hill's means at 0 K. The DFT code relaxes the crystal and each strained cell's atoms, and gives the stresses. Our own scripts combine them and fit the constants."}, "notes": ["Its times may leave out other runs that it had begun."], "structure": {"cell": {"a": 5.122}, "sites": [["Nb", "6c", 0.25, 0, 0.5], ["Ge", "2a", 0, 0, 0]], "relaxed_in": "r²SCAN0", "starting_structure": "a calculated one from the Materials Project"}, "notes_on_the_results": {"notes": ["The electrons did not reach self-consistency."]}, "run_times": {"this_calculation": ["r²SCAN relaxation in a fixed cell for the elastic constants (8 atoms, 13×13×13 k-mesh, spin-polarised, 1 step): 15 s on 16 vCPUs (AMD EPYC).", "r²SCAN relaxation in a fixed cell for the elastic constants, with its SCF unconverged, 4 runs (8 atoms, 13×13×13 k-mesh, spin-polarised, 2 steps): 4.3 to 11 min each on 16 vCPUs, summing to 32 min.", "Together these used 8.6 vCPU-hours."]}}